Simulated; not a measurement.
{"formula": "MnSbSe4", "space_group": "P2/m", "property": "electric field gradients and quadrupole couplings", "method": {"name": "r²SCAN+rVV10", "program": "dft", "known_error": "In our tests on 74 crystals, none a known magnet or with a U, 83 quadrupole couplings lay typically 10% from the measured ones, but small ones can be far off, and in four salts with nearly degenerate d orbitals Fe's Mössbauer splittings were mostly 1.6 to 3 times too large."}, "notes": ["The gradients are for atoms at rest. Vzz is the tensor's principal value of largest size. A coupling is the size of eQVzz/h, for the isotope's tabulated quadrupole moment Q (Stone, IAEA, INDC(NDS)-0833, 2021). A site's number counts its element's sites in the structure's order.", "Spin–orbit coupling is left out, which can move the gradients at and beside Sb. In our tests it moved some heavy elements' by next to nothing, and Bi's in Bi₂Se₃ by over half.", "The gradients are those of the magnetic state, whose order, uneven filling of the orbitals or slight distortion can give a site a gradient or an asymmetry that the structure's symmetry forbids. Where it makes a site's atoms differ, the largest is given. An NQR line leaves out the hyperfine field of that order, which would split it.", "The remaining notes are on the crystal's structure and ground state.", "Without a U, r²SCAN+rVV10 can turn an insulating sulfide or selenide with moments into a metal, as r²SCAN did GaV₄S₈ in our tests, though most such metals had no gap in HSE06 either.", "r²SCAN+rVV10 can give a metal moments that are too large, or that the real one lacks, and can choose the wrong order."], "caution": "Some of these results are doubtful; see the notes after them.", "structure": {"cell": {"a": 5.903, "b": 3.71, "c": 6.495, "beta": 91.31}, "sites": [["Mn", "1a", 0, 0, 0], ["Sb", "1f", 0, 0.5, 0.5], ["Se", "2m", 0.262, 0, 0.3093], ["Se", "2n", 0.2426, 0.5, 0.8593]], "relaxed_in": "r²SCAN+rVV10", "starting_structure": "a calculated one from the Alexandria database"}, "values": {"sites": {"Mn": {"Vzz_1e21_V_per_m2": 0.83, "asymmetry": 0.83, "isotope": "55Mn", "quadrupole_coupling_size_MHz": 6.65, "highest_NQR_line_MHz": 1.81}, "Sb": {"Vzz_1e21_V_per_m2": 2.38, "asymmetry": 0.39, "Vzz_axis": "at 84° to its shortest bond (to Se)", "isotope": "121Sb", "quadrupole_coupling_size_MHz": 31.2, "highest_NQR_line_MHz": 9.1}, "Se1": {"Vzz_1e21_V_per_m2": 9.29, "asymmetry": 0.9}, "Se2": {"Vzz_1e21_V_per_m2": 10.7, "asymmetry": 0.37}}}, "ground_state": {"method": "r²SCAN+rVV10", "program": "dft", "energy_above_hull_meV_per_atom": 37, "magnetic_order": "ferromagnetic"}, "notes_on_the_results": {"notes": ["By Löwdin's projections, Sb's p orbital along the axis of Vzz holds 0.84 electrons, and the two across it 0.86 each on average. These counts move charge from anions to cations, so they compare only between sites with like neighbours, and to about 0.03 electron. In our tests an imbalance of under 0.2 electron followed the gradient poorly.", "At Mn, Se1 and Se2, a coarser mesh of k-points may change the gradient by up to a quarter, or by 0.04 × 10²¹ V/m² where it is small.", "Where the asymmetry is near 1, Vzz's sign and axis say little."]}, "run_times": {"this_property": ["r²SCAN+rVV10 single point with electric field gradients, 2 runs (6 atoms, spin-polarised): 63 s (1,320 k-points) and 1.7 min (2,700 k-points) on 16 vCPUs (AMD EPYC).", "r²SCAN+rVV10 single point (6 atoms, 704 k-points, spin-polarised): 45 s on 16 vCPUs (AMD EPYC).", "Together these used 56 vCPU-minutes."]}}